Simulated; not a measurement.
{"formula": "Ag2ZnSiO4", "space_group": "I-4", "property": "phonon spectrum", "method": {"name": "harmonic phonons by finite displacements in r²SCAN", "program": "The DFT code for the forces and phonopy 4.13 for the interpolation, with our own scripts for the force constants and sums", "known_error": "In our tests of r²SCAN on insulators without moments, the highest optical frequency at Γ, without any longitudinal shift, was typically 1.3% from the measured one (91 crystals) and the entropy at 298 K 1.2% (62), with nine in ten within about 6 and 4%, but one soft polar mode was 30% too low."}, "notes": ["The force constants are from frozen waves at 4 distinct wavevectors, on a superlattice that is at least 9 Å across.", "The LO–TO splitting is from Born charges and ε∞ found by perturbation theory with r²SCAN.", "The optical frequencies at Γ are without the shift of the longitudinal modes.", "On a superlattice under 10 Å across the displacements may be off by 5% or more, since it has few of the long waves on which they rest.", "The sums over the modes are given whether or not the crystal survives to each temperature, and leave out anharmonicity and thermal expansion.", "An instability between the calculated wavevectors could be missed, as could a weak one to a uniform strain.", "The Debye temperature is that of a Debye spectrum with the same mean frequency, and can lie far from the usual one, which rests on the sound waves.", "The dispersion's lines are in the reciprocal axes of the conventional cell, and run from Γ up to the wave that doubles the primitive cell. A point with * is interpolated, which is least sure for the lowest branches, and can make a real mode imaginary. At ζ = 0 the longitudinal modes have their shift for that direction. On a superlattice under 10 Å across, a low mode with * can be off by half or more, as one was in our test of HfVGe.", "Wavevectors q are in the reciprocal axes of the conventional cell.", "The remaining notes are on the crystal's structure and ground state.", "r²SCAN puts Cu's and Ag's filled d levels too high, so such a compound's gap is typically 0.8 to 1.5 eV too narrow, and can close."], "values": {"has_imaginary_modes": false, "highest_frequency_cm-1": 947, "optical_frequencies_at_gamma_cm-1": [47, 47, 47, 75, 130, 130, 200, 200, 236, 296, 296, 354, 420, 442, 480, 519, 519, 854, 870, 885, 885], "highest_longitudinal_frequency_at_gamma_cm-1": 947, "frequencies_at_zone_boundary_cm-1": {"q = (1/2, 0, 1/2)": [25, 41, 57, 68, 76, 85, 109, 116, 147, 165, 227, 253, 295, 317, 330, 392, 452, 485, 522, 546, 848, 880, 892, 936], "q = (1/2, 1/2, 0)": [35, 49, 51, 53, 57, 68, 115, 127, 171, 190, 207, 264, 305, 307, 324, 368, 454, 470, 528, 549, 847, 891, 892, 927], "q = (0, 0, 1)": [44, 44, 47, 55, 65, 65, 133, 133, 173, 199, 199, 248, 307, 307, 332, 415, 447, 507, 519, 519, 847, 888, 888, 939]}, "dispersion_cm-1": {"(ζ, 0, 0)": {"ζ = 0": [0, 0, 0, 47, 47, 48, 75, 130, 135, 200, 227, 236, 296, 323, 354, 420, 442, 480, 519, 554, 854, 870, 885, 947], "ζ = 1/4*": [24, 31, 41, 58, 62, 76, 90, 127, 130, 174, 228, 245, 298, 317, 347, 408, 445, 481, 520, 552, 852, 873, 889, 943], "ζ = 1/2*": [34, 45, 57, 66, 80, 85, 112, 124, 139, 160, 228, 248, 297, 318, 334, 393, 449, 484, 520, 548, 848, 880, 898, 932], "ζ = 3/4*": [41, 52, 56, 60, 66, 75, 126, 134, 165, 176, 211, 249, 302, 310, 333, 401, 449, 493, 520, 537, 847, 886, 897, 931], "ζ = 1": [44, 44, 47, 55, 65, 65, 133, 133, 173, 199, 199, 248, 307, 307, 332, 415, 447, 507, 519, 519, 847, 888, 888, 939]}, "(ζ, ζ, 0)": {"ζ = 0": [0, 0, 0, 47, 47, 48, 75, 130, 135, 200, 227, 236, 296, 323, 354, 420, 442, 480, 519, 554, 854, 870, 885, 947], "ζ = 1/8*": [19, 21, 44, 49, 57, 65, 82, 130, 131, 200, 212, 243, 295, 322, 350, 413, 445, 479, 520, 554, 852, 872, 888, 944], "ζ = 1/4*": [29, 34, 46, 55, 79, 86, 105, 125, 136, 190, 201, 252, 295, 319, 339, 396, 450, 475, 523, 552, 850, 876, 893, 937], "ζ = 3/8*": [33, 44, 49, 59, 68, 76, 113, 127, 161, 187, 203, 261, 298, 316, 326, 377, 453, 471, 526, 550, 848, 884, 895, 930], "ζ = 1/2": [35, 49, 51, 53, 57, 68, 115, 127, 171, 190, 207, 264, 305, 307, 324, 368, 454, 470, 528, 549, 847, 891, 892, 927]}, "(0, 0, ζ)": {"ζ = 0": [0, 0, 0, 47, 47, 53, 86, 130, 130, 200, 200, 296, 296, 297, 354, 420, 460, 483, 519, 519, 854, 885, 885, 931], "ζ = 1/4*": [12, 12, 41, 51, 51, 56, 92, 131, 131, 200, 200, 291, 297, 297, 352, 417, 459, 487, 519, 519, 852, 886, 886, 933], "ζ = 1/2*": [26, 26, 48, 59, 59, 62, 123, 131, 131, 200, 200, 276, 301, 301, 344, 414, 455, 497, 519, 519, 850, 886, 886, 936], "ζ = 3/4*": [39, 39, 48, 58, 64, 64, 133, 133, 158, 200, 200, 257, 305, 305, 336, 414, 450, 504, 519, 519, 848, 887, 887, 938], "ζ = 1": [44, 44, 47, 55, 65, 65, 133, 133, 173, 199, 199, 248, 307, 307, 332, 415, 447, 507, 519, 519, 847, 888, 888, 939]}}, "density_of_states": {"bin_width_cm-1": 50, "percent_of_modes": [9, 16, 10, 7, 4, 7, 10, 3, 2, 7, 8, 1, 0, 0, 0, 0, 4, 9, 4]}, "mean_frequency_cm-1": 344, "mean_frequency_by_element_cm-1": {"Ag": 72, "Zn": 183, "Si": 563, "O": 467}, "debye_temperature_of_the_mean_frequency_K": 661, "widest_gap_cm-1": 293, "branch_groups": [{"branches": 15, "range_cm-1": [0, 354], "kinetic_energy_percent": {"Ag": 40, "O": 35, "Zn": 18}}, {"branches": 1, "range_cm-1": [367, 420], "kinetic_energy_percent": {"O": 91}}, {"branches": 1, "range_cm-1": [442, 460], "kinetic_energy_percent": {"O": 78, "Si": 22}}, {"branches": 1, "range_cm-1": [470, 507], "kinetic_energy_percent": {"O": 82, "Si": 12}}, {"branches": 2, "range_cm-1": [519, 554], "kinetic_energy_percent": {"O": 76, "Si": 20}}, {"branches": 1, "range_cm-1": [847, 854], "kinetic_energy_percent": {"O": 99}}, {"branches": 2, "range_cm-1": [870, 900], "kinetic_energy_percent": {"O": 60, "Si": 40}}, {"branches": 1, "range_cm-1": [925, 947], "kinetic_energy_percent": {"O": 61, "Si": 39}}], "zero_point_energy_meV_per_atom": 64.0, "vibrational_free_energy_meV_per_atom": {"50 K": 63, "100 K": 59, "200 K": 43, "298 K": 19, "600 K": -90, "1000 K": -290}, "vibrational_entropy_J_per_K_mol_atoms": {"50 K": 4.7, "100 K": 10.6, "200 K": 19.9, "298 K": 26.9, "600 K": 41.8, "1000 K": 53.8}, "isochoric_heat_capacity_J_per_K_mol_atoms": {"50 K": 6.4, "100 K": 10.7, "200 K": 16.1, "298 K": 19.1, "600 K": 22.9, "1000 K": 24.1}, "isochoric_specific_heat_at_298_K_J_per_g_K": 0.41, "mean_on_site_force_constant_N_per_m": {"Ag": 49, "Zn": 181, "Si": 674, "O": 270}, "rms_displacement_along_one_axis_at_298_K_Å": {"Ag": 0.161, "Zn": 0.109, "Si": 0.094, "O": 0.118}, "rms_displacement_along_one_axis_at_0_K_Å": {"Ag": 0.053, "Zn": 0.045, "Si": 0.044, "O": 0.06}, "rms_displacement_by_axis_at_298_K_Å": {"Ag": {"c": 0.2, "perpendicular to c": 0.138}, "Zn": {"c": 0.11, "perpendicular to c": 0.109}, "Si": {"c": 0.098, "perpendicular to c": 0.092}, "O": {"c": 0.126, "perpendicular to c": 0.114}}}, "structure": {"cell": {"a": 4.996, "c": 8.272}, "sites": [["Ag", "2a", 0, 0, 0], ["Ag", "2c", 0, 0.5, 0.25], ["Zn", "2b", 0, 0, 0.5], ["Si", "2d", 0, 0.5, 0.75], ["O", "8g", 0.1519, 0.2773, 0.6376]], "relaxed_in": "r²SCAN", "starting_structure": "a calculated one from the Alexandria database"}, "ground_state": {"method": "r²SCAN", "program": "dft", "energy_above_hull_meV_per_atom": 14, "magnetic_order": "none"}, "notes_on_the_results": {"notes": ["The zone's boundary is listed only where a wave doubles the cell. The softest mode there has 75% of its kinetic energy on Ag, 11% on Zn and 11% on O. Ag moves furthest."]}, "run_times": {"this_property": ["r²SCAN single point (8 atoms, 576 k-points): 21 s on 4 vCPUs (AMD EPYC).", "r²SCAN single point, 58 runs: from 11 s (8 atoms, 576 k-points) to 54 s (16 atoms, 288 k-points) on 16 vCPUs, summing to 22 min.", "r²SCAN DFPT permittivity and Born charges with their ground state (8 atoms, 245 k-points, further k-points of its own for the field's response): 23 s on 16 vCPUs (AMD EPYC).", "phonopy, phonon spectrum and thermal properties from given force constants (8 atoms): 3 s on 4 vCPUs (AMD EPYC).", "phonopy, phonon density of states from given force constants (8 atoms): 3 s on 4 vCPUs (AMD EPYC).", "phonopy, phonon dispersion from given force constants (8 atoms): 2 s on 4 vCPUs (AMD EPYC).", "Together these used 6.1 vCPU-hours."]}}